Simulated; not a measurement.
{"formula": "FeVO4", "space_group": "Cmcm", "property": "band gap and magnetic moments under pressure", "method": {"name": "r²SCAN+U (U = 2.5 eV on Fe and 1 eV on V), from cells of slightly less and more volume with the shape and atoms relaxed, at 0 K", "program": "dft", "known_error": "In our tests of r²SCAN on nine mostly stiff crystals without moments, the gap's dE/d ln V was on average 1.0 eV from the measured one and its dE/dP 7 meV per GPa, though a soft crystal's error per GPa can be many times that, and those tests say nothing of a magnet's slopes."}, "notes": ["The remaining notes are on the crystal's structure and ground state.", "In our tests on oxides, the gap in r²SCAN with a U missed measured ones by 0.5 eV on average, and was about as often too wide as too narrow.", "r²SCAN+U can choose the wrong magnetic order, or give one to a crystal that really has none."], "caution": "Some of these results are doubtful; see the notes after them.", "values": {"gap_slope_with_pressure_meV_per_GPa": -2.8, "gap_slope_with_log_volume_eV": 0.27, "least_direct_gap_slope_with_log_volume_eV": 0.27, "log_moment_slope_with_log_volume": 0.07, "hydrostatic_bulk_modulus_GPa": 94.8}, "measured": ["Measured on VFeO4 (P2/c): bulk modulus 174 GPa (high-pressure powder XRD)."], "structure": {"cell": {"a": 5.606, "b": 8.255, "c": 6.191}, "sites": [["Fe", "4a", 0, 0, 0], ["V", "4c", 0, 0.3573, 0.25], ["O", "8f", 0, 0.2382, 0.0341], ["O", "8g", 0.2363, 0.977, 0.25]], "relaxed_in": "r²SCAN+U (U = 2.5 eV on Fe and 1 eV on V)", "starting_structure": "a measured one from the Crystallography Open Database"}, "ground_state": {"method": "r²SCAN+U", "program": "dft", "energy_above_hull_meV_per_atom": 4, "band_gap_eV": 2.42, "magnetic_order": "antiferromagnetic"}, "notes_on_the_results": {"notes": ["With 2% less and more volume (steps of 0.02 in ln V), and the shape and atoms relaxed, in the same magnetic order, the pressure changes by +1.96 and −1.84 GPa, which is a bulk modulus of 94.8 GPa. Each 1% of volume changes a by 0.08%, b by 0.49% and c by 0.43%.", "The r²SCAN+U gap changes by −9 meV when squeezed and by +2 meV when stretched, so dE/d ln V is 0.27 eV and dE/dP is −2.8 meV per GPa. The two sides differ, so that slope is rough.", "The gap stays direct, so the least direct gap has nearly the same slope.", "The integral of the spin density's size, which is 0.77 μB per atom, changes by −0.13% when squeezed and by +0.13% when stretched, so d ln m/d ln V is 0.07.", "A slope of under 1 eV in the volume is within the method's error, so even its sign is unsure."]}, "run_times": {"this_property": ["r²SCAN+U relaxation in a fixed cell, 6 runs (24 atoms, 144 k-points, spin-polarised): from 17 s (1 step) to 50 s (5 steps) on 16 vCPUs (AMD EPYC), summing to 3.8 min.", "r²SCAN+U single point with band energies, 3 runs (24 atoms, 144 k-points, bands at 47 k-points, spin-polarised): 22 to 24 s each on 16 vCPUs (AMD EPYC), summing to 69 s.", "Together these used 78 vCPU-minutes."]}}